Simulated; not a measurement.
{"property": "capture of carriers at a defect's level", "host": "wurtzite GaN", "formula": "GaN", "space_group": "P6_3mc", "defect": "Ir on a site of Ga", "symbol": "Ir_Ga", "level": "(+2/+1)", "series": ["Capture at the levels of Ir_Ga in wurtzite GaN", "Capture at the (+2/+1) level of Ir_Ga in wurtzite GaN, alone and with a neighbouring defect", "Capture at the (+2/+1) level of defects on a site of Ga in wurtzite GaN", "Capture at the (+2/+1) level of Ir on a cation's site, in several hosts"], "method": "Every value is calculated by DFT, and not measured, in our plane-wave PAW DFT code. Each is under its method's name: the screened hybrid HSE06; DD-r²SCAN, which is r²SCAN with a share of 1/ε∞ = 0.184 of unscreened exact exchange; the middle-range hybrid HISS; or plain r²SCAN, whose gap is too narrow. The cell has 156 sites, on r²SCAN's lattice, with one mean-value k-point and smooth cutoffs centred on 480 eV (HSE06 and HISS) and 570 eV (DD-r²SCAN and r²SCAN). Each charge's start came from a search of many sites, shapes and spins in r²SCAN and HSE06. HSE06 relaxed those starts. To find two states that a downhill path joins, one charge's structure is then given the other charge and relaxed. Each method relaxed both states at those spins, and followed each along the line through the minima, with closed shells kept unpolarised. Lower electronic states were searched for at both minima's structures, and not at the other points. The points take a looser SCF tolerance than the default, which moved a test's energy by under 0.2 meV. Where the carrier leaves its orbital on the defect, the difference of the two curves is extended as a straight line. Levels have Kumagai and Oba's correction (Phys. Rev. B 89, 195205), and count from that method's own band edges. The ions beyond the cell are added, as a second vibration that a point charge displaces, to the relaxation energies, Huang–Rhys factors, light, barriers and cross-sections. Cross-sections follow Alkauskas, Yan and Van de Walle (Phys. Rev. B 90, 075202), on each method's anharmonic curves. All take HSE06's electron–phonon coupling with the bands within 26 meV of the edge, uncorrected for the cell's charge, and a point charge's Sommerfeld factor at HSE06's harmonic mean mass. That analysis is by our own code. There is no spin–orbit coupling, dispersion term, vibrational entropy or narrowing of the gap by vibrations.", "lab_check": {"result": "This kind missed most of the marks that were set before it was compared with measurements. Only its levels passed. The figures are HSE06's, mostly for Si, Ge and GaN, and no gate oxide or silicon nitride was checked.", "levels": "Passed in HSE06 and DD-r²SCAN, and missed in the other two. 55 of 57 were found, and missed by 0.13 eV on average (10% of the gap), and by up to 0.67. DD-r²SCAN's missed by 0.13, HISS's by 0.18 and r²SCAN's by 0.28. Differences within a host missed by 0.14 eV, which is 90% of their mean size, though those over 0.2 eV had the right sign in 93% of pairs. The only three in oxides (Ga₂O₃ and ZnO) were all about 0.4 eV too shallow (34 to 71% of their depth). HSE06's gaps of GaN and AlN are 8% too narrow, and the other hybrids' 5 to 16% too wide. Oxides' gaps may be further off.", "relaxation_energies": "Missed. 20 were too large by 0.17 eV on average (53% of the measured mean), as an offset and not a factor, and the other hybrids' were larger still. In GaN about 0.07 eV of that comes from how the measured ones are defined. Changes within a host were good to 28%, and those over 0.1 eV had the right sign in 96% of pairs. Ten phonon energies were 37% too low, largely as they leave out the ions beyond the cell.", "light": "Missed. All 16 energies were too low, by 0.45 eV on average (17%; DD-r²SCAN's missed by 12% and HISS's by 11%) and by up to 1.3 in ZnO, though changes over 0.2 eV within a host all had the right sign. Ten widths in GaN were within 11% on average, but their order was unreliable.", "cross_sections": "Missed badly. 30 of 44 got a value. The 16 that release under three times their relaxation energy were off by a median factor of 10, and by up to 10⁵. The other 14 were off by a median factor of about 6,000, and by up to 10¹⁰ or more, nearly all too low, as were all 7 at attractive centres.", "barriers": "Missed. The cross-sections' own had a value for only 11, which missed by 0.02 eV on average, or as much as their size. Of the 16 classical barriers on the curves, 8 were under 0.1 eV, and the rest were 0.12 to 2.3 eV. So a high barrier or a small cross-section here doesn't show that the real capture is slow."}, "known_error": "A random sample, of 69 levels of 25 defects, was repeated in HSE06 in a cell about twice as large, at one k-point. In gaps over 2 eV the levels moved by 0.3% of the gap on average, the relaxation energies by 1.5% of their mean and the barriers by 5% of theirs. In narrower gaps those were 1.3%, 7% and 27%, the last mostly in a few cases. Cross-sections typically moved under twofold, but at worst by over 10⁵ (in Ge). By the later, fuller set of those repeats, about one in nine distances between the minima, and one in seven Huang–Rhys factors, moved by 10% or more. Searching 26 crossings in all coordinates changed their barriers by about 20% of their mean, and lowered 5 by over 0.1 eV. In a small cell, VASP's HSE06 repeated 172 sums of the two relaxation energies to 0.3% of their mean in the wider gaps, and to 0.5% in the narrower. In one more it ended in another electronic state, and was 55% higher. A barrier that rests on an extended curve is rough. Searching 47 defects again, with three times the random moves, found a state that was over 0.1 eV lower at 5 of their 154 stable charges (3%), all in oxides.", "definitions": "Q is the mass-weighted distance along the straight line from the higher charge's minimum (x = 0) to the lower's (x = 1). A charge's relaxation energy is its energy at the other's structure above its own minimum. Its phonon energy is from the cell's curvature along Q about that minimum, and its Huang–Rhys factor counts the phonons in its relaxation. A barrier on the curves is the least classical energy at which the two states meet, with the carrier at its band's edge. Tunnelling or a crossing off the line can make a real activation energy far lower, and a repulsive centre's field adds to it. Marcus's is (released − λ)²/4λ, for the mean relaxation energy λ, where the two are within twofold. A capture is inverted if it releases more than the final charge's relaxation energy. Light's energies are vertical ones, between the level and that band's edge. They're given where they lie in the gap and both charges keep the carrier on the defect, and don't show that it glows. A width is at half height, for a Gaussian. It takes one vibration along the line for all those in the cell, and so is narrower than they would give wherever soft and stiff ones both take part. A cross-section is for direct capture by many phonons alone, into one final structure, and is the coefficient over √(3kT/m), with the density-of-states mass. It leaves out capture through excited or hydrogen-like states, other vibrations, Auger capture and light, so a real one can be far larger. The carrier is taken to be in its band, though many oxides trap holes by themselves. A host's atom between the sites, with an empty site beside it, has sometimes just swung aside by about 1 Å, with its bonds whole. A small v is a vacancy.", "band_gap_eV": {"HSE06": 3.21, "DD-r²SCAN": 3.69, "HISS": 4.06, "r²SCAN": 2.36}, "level_above_valence_band_eV": {"HSE06": 1.36, "DD-r²SCAN": 1.53, "HISS": 1.56, "r²SCAN": 0.94}, "distance_between_the_minima_u½Å": {"HSE06": 1.64, "DD-r²SCAN": 1.63, "HISS": 1.63, "r²SCAN": 1.63}, "longest_move_of_an_atom_Å": {"HSE06": 0.13, "DD-r²SCAN": 0.13, "HISS": 0.13, "r²SCAN": 0.13}, "part_of_each_relaxation_energy_from_ions_beyond_the_cell_eV": 0.14, "states": [{"charge": 2, "net_spin_μB": 0, "structure_in_HSE06": "One Ir lies on a 4-fold site of Ga, with 4 N at 1.91 to 1.97 Å.", "relaxation_energy_eV": {"HSE06": 0.62, "DD-r²SCAN": 0.64, "HISS": 0.69, "r²SCAN": 0.55}, "phonon_energy_meV": {"HSE06": 39, "DD-r²SCAN": 40, "HISS": 42, "r²SCAN": 37}, "Huang_Rhys_factor": {"HSE06": 14.0, "DD-r²SCAN": 14.0, "HISS": 15.0, "r²SCAN": 13.0}}, {"charge": 1, "net_spin_μB": 1, "structure_in_HSE06": "One Ir lies on a 4-fold site of Ga, with 4 N at 1.97 to 2.00 Å.", "relaxation_energy_eV": {"HSE06": 0.65, "DD-r²SCAN": 0.66, "HISS": 0.73, "r²SCAN": 0.58}, "phonon_energy_meV": {"HSE06": 40, "DD-r²SCAN": 41, "HISS": 43, "r²SCAN": 37}, "Huang_Rhys_factor": {"HSE06": 14.0, "DD-r²SCAN": 14.0, "HISS": 15.0, "r²SCAN": 13.0}}], "electron_capture": {"reaction": "Ir_Ga(+2) + e⁻ → Ir_Ga(+1)", "centre": "attractive", "energy_released_eV": {"HSE06": 1.85, "DD-r²SCAN": 2.16, "HISS": 2.5, "r²SCAN": 1.42}, "barrier_rests_on_an_extended_curve_in": "HSE06, DD-r²SCAN, HISS and r²SCAN", "Marcus's_barrier_eV": {"HSE06": 0.58, "DD-r²SCAN": 0.88, "HISS": 1.12, "r²SCAN": 0.33}, "emitted_light_eV": {"HSE06": 1.21, "DD-r²SCAN": 1.5, "HISS": 1.77, "r²SCAN": 0.85}, "its_width_at_0_K_eV": {"HSE06": 0.43, "DD-r²SCAN": 0.42, "HISS": 0.46, "r²SCAN": 0.39}, "absorbed_light_that_frees_the_carrier_eV": {"HSE06": 2.48, "DD-r²SCAN": 2.8, "HISS": 3.19, "r²SCAN": 1.97}, "doubts_on_the_cross_section": "An attractive centre often captures much faster through its hydrogen-like states.", "direct_multiphonon_cross_section_at_300_K_cm²": {"HSE06": 3.8e-20, "DD-r²SCAN": 1.5e-22, "HISS": 5.8e-24, "r²SCAN": 3.7e-18}, "its_range_among_the_hybrids_in_decades": 3.8, "in_HSE06": {"coupling_eV_per_u½Å": 0.0072, "coupling_taken_at": "Ir_Ga(+1)", "Sommerfeld_factor_at_300_K": 15.0, "coefficient_at_300_K_cm³_per_s": 9.8e-13, "cross_section_cm²": {"150 K": 1.4e-20, "450 K": 1.5e-19}, "its_activation_energy_near_300_K_eV": 0.07}}, "hole_capture": {"reaction": "Ir_Ga(+1) + h⁺ → Ir_Ga(+2)", "centre": "repulsive", "energy_released_eV": {"HSE06": 1.36, "DD-r²SCAN": 1.53, "HISS": 1.56, "r²SCAN": 0.94}, "barrier_on_the_curves_eV": {"r²SCAN": 0.08}, "Marcus's_barrier_eV": {"HSE06": 0.21, "DD-r²SCAN": 0.3, "HISS": 0.25, "r²SCAN": 0.06}, "emitted_light_eV": {"HSE06": 0.74, "DD-r²SCAN": 0.89, "HISS": 0.87, "r²SCAN": 0.39}, "its_width_at_0_K_eV": {"HSE06": 0.41, "DD-r²SCAN": 0.42, "HISS": 0.44}, "absorbed_light_that_frees_the_carrier_eV": {"HSE06": 2.01, "DD-r²SCAN": 2.19, "HISS": 2.29, "r²SCAN": 1.52}, "direct_multiphonon_cross_section_at_300_K_cm²": {"HSE06": 3e-19, "DD-r²SCAN": 3.9e-20, "HISS": 8.7e-20, "r²SCAN": 9.1e-18}, "its_range_among_the_hybrids_in_decades": 0.9, "in_HSE06": {"coupling_eV_per_u½Å": 0.029, "coupling_taken_at": "Ir_Ga(+2)", "Sommerfeld_factor_at_300_K": 0.0056, "coefficient_at_300_K_cm³_per_s": 3.1e-12, "cross_section_cm²": {"150 K": 2.8e-20, "450 K": 1.4e-18}, "its_activation_energy_near_300_K_eV": 0.1}}, "agreement_between_methods": {"the_level_lies": {"in the gap's lower half": "HSE06, DD-r²SCAN, HISS and r²SCAN"}, "the_lower_barrier_on_the_curves_is": {"the hole's": "HSE06, DD-r²SCAN, HISS and r²SCAN"}, "the_electron's_capture_is": {"inverted": "HSE06, DD-r²SCAN, HISS and r²SCAN"}, "the_hole's_capture_is": {"inverted": "HSE06, DD-r²SCAN, HISS and r²SCAN"}, "range_of_λ_among_the_hybrids_as_percent_of_its_mean": 11}, "atoms_in_HSE06": {"orbital_that_takes_the_carrier": "By Löwdin's projections at x = 0.5 and one k-point, which can make like atoms differ, it has 45% on Ir1 (mostly d), 17% on N2 (mostly p) and 15% on N1 (mostly p), and 2% on the half of the atoms that is furthest from the defect.", "bonds_and_near_distances_that_change_most_Å_from_+2_to_+1": ["N1–Ga2 2.026 → 1.937", "Ga3–N2 2.026 → 1.938", "N1–Ir1 1.912 → 1.994", "N2–Ir1 1.912 → 1.992", "N3–Ir1 1.912 → 1.972", "N3–Ga1 2.026 → 1.978"], "columns": "atom | place at x = 0, in Å from the defect's middle | move to x = 1, in Å | moments at x = 0 and 1, in μB | Bader charges likewise", "nearest_atoms": ["Ir1 | 0.00 0.00 0.00 | -0.04 -0.04 -0.02 | 0.00 0.57 | 1.37 1.17", "N1 | -1.59 0.91 -0.55 | -0.06 0.11 0.00 | 0.00 0.10 | -1.37 -1.47", "N2 | 0.00 -1.83 -0.55 | 0.05 -0.12 0.00 | 0.00 0.10 | -1.36 -1.48", "N3 | 1.59 0.91 -0.55 | 0.01 0.02 -0.01 | 0.00 0.04 | -1.37 -1.41", "N4 | 0.00 0.00 1.97 | -0.01 -0.01 0.01 | 0.00 0.02 | -1.38 -1.41", "Ga1 | 1.60 2.83 0.11 | -0.01 -0.03 -0.01 | 0.00 0.01 | 1.69 1.69", "Ga2 | -1.60 2.83 0.11 | -0.01 0.01 -0.01 | 0.00 0.02 | 1.69 1.70", "Ga3 | 1.65 -2.80 0.11 | 0.00 -0.02 0.00 | 0.00 0.02 | 1.69 1.70"]}, "curves_in_HSE06": {"columns": "x | Q in u½Å | the cell's energy in eV above its own minimum, of Ir_Ga(+2) | of Ir_Ga(+1). Brackets mark a point that the curve leaves out, as one charge's electrons are changing their state there or before it, and a dash one that wasn't obtained.", "points": ["-2.25 | -3.69 | 2.601 | –", "-1.66 | -2.72 | 1.403 | –", "-1.09 | -1.79 | 0.604 | –", "-0.54 | -0.88 | 0.143 | (1.035)", "0.00 | 0.00 | 0.000 | 0.504", "0.25 | 0.41 | 0.031 | 0.284", "0.50 | 0.82 | 0.122 | 0.126", "0.75 | 1.23 | 0.272 | 0.032", "1.00 | 1.64 | 0.480 | 0.000", "1.53 | 2.50 | 1.099 | 0.140", "2.09 | 3.43 | 2.022 | 0.599", "2.67 | 4.37 | 3.227 | 1.398", "3.28 | 5.37 | 4.748 | 2.598"]}, "host_crystal": {"primitive_cell_Å": ["3.1839 0.0000 0.0000", "-1.5920 2.7574 0.0000", "0.0000 0.0000 5.1846"], "supercell_matrix": [[3, -1, 1], [-2, -3, 2], [1, -2, -2]], "nearest_image_Å": 12.6, "means_over_directions_in_r²SCAN": {"optical_permittivity": 5.43, "static_permittivity": 9.95, "mean_longitudinal_optical_phonon_meV": 91}, "masses_of_one_band_and_valley_in_HSE06": {"electron": {"density_of_states": 0.2, "harmonic_mean": 0.2}, "hole": {"density_of_states": 1.4, "harmonic_mean": 0.51}}}, "run_times": ["HSE06 relaxation and search for lower electronic states in our DFT code, 3 runs (156 atoms): 23 to 35 s each on one H200.", "HSE06 in our DFT code: both charges' relaxations, the points of both curves, and the searches for lower electronic states (156 atoms): 222 s on one H200.", "HSE06 relaxation of the perfect supercell, and band edges in the primitive cell, in our DFT code (156 atoms): 19 s on one H200.", "HSE06 electron–phonon couplings with the band edges in our DFT code (156 atoms): 121 s on one H200.", "DD-r²SCAN in our DFT code: both charges' relaxations, the points of both curves, and the searches for lower electronic states (156 atoms): 295 s on one H200.", "DD-r²SCAN relaxation of the perfect supercell, and band edges in the primitive cell, in our DFT code (156 atoms): 23 s on one H200.", "HISS in our DFT code: both charges' relaxations, the points of both curves, and the searches for lower electronic states (156 atoms): 258 s on one H200.", "HISS relaxation of the perfect supercell, and band edges in the primitive cell, in our DFT code (156 atoms): 28 s on one H200.", "r²SCAN in our DFT code: both charges' relaxations, the points of both curves, and the searches for lower electronic states (156 atoms): 812 s on 32 vCPUs (AMD EPYC).", "r²SCAN relaxation of the perfect supercell, and band edges in the primitive cell, in our DFT code (156 atoms): 24 s on 32 vCPUs (AMD EPYC)."]}